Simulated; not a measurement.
{"subject": "Diffusion of Si along the Σ9 (221)[1-10] symmetric tilt boundary of Mo (bcc)", "series": ["Solutes and the host's own atoms diffusing along the Σ9 (221)[1-10] symmetric tilt boundary of Mo (bcc), in which the moving element changes", "Diffusion of Si along grain boundaries of Mo (bcc), in which the boundary changes", "Diffusion of Si along the Σ9 (221)[1-10] symmetric tilt boundary of metals, in which the host changes"], "method": "Plane-wave PAW r²SCAN, at a cutoff of 450 eV, with no spin–orbit coupling, zero-point energy, tunnelling or entropy. The periodic cell has 144 sites and one defect, 9.5 Å from its images. Its size is fixed, as are the atoms at its second boundary, 12.9 Å away. The perfect crystal's cell has 128 sites, and meshes that are about as dense. A learned potential proposed the defect's forms and the hops between them, some of several atoms at once, within about 4.5 Å of the boundary. An optimiser of ours then relaxed on r²SCAN's forces the forms that might be lowest, and the forms and saddles of the lowest routes, aiming at 0.03 eV/Å, on 4 k-points and with a Gaussian smearing of 0.25 eV. Those runs had no spin. It passed by those of the host's hops that the potential, corrected by the case's DFT results, put about 0.3 eV or more under their route's top. For some lesser hop it found only a path that stays under the route's top, and no saddle. Hops in which atoms pass from site to site in a ring round the cell were left out. Each relaxed hop was traced from end to end, in steps that move no atom by more than about 1 Å, so a short one may have no points but its ends and its top. No frequencies were calculated. Each energy is a single point on 26 k-points, with a search for lower electronic states, extrapolated from a smearing of 0.15 eV. There the program solves a few k-points and interpolates to the rest, and the search's trials take a coarser mesh. The other methods are such single points on r²SCAN's deciding structures, on 26 k-points, scaled to their own volume of Mo: PBEsol (300 eV, lengths × 0.9932) and RPBE (300 eV, lengths × 1.008). Lengths, charges and moments are r²SCAN's. A route is a chain of hops that carries Si on without end, at least partly along the named direction, and its migration barrier is its highest point over that defect's lowest form. A guest and its vacancy or extra atom travel together, within about half the cell's width, so routes on which they part are left out. Each activation energy counts from the lowest state in its own cell, so where the boundary binds the mover it can have a higher one than the crystal and still carry more. An activation energy adds the cost of forming that defect from the lowest state of Si in the same cell, with the host's atoms taken from or given to the perfect crystal.", "known_errors": "In random cases without a gap, a second search, twice as hard and on another potential, changed the easiest direction's value by 0.03 eV on average (2% of the mean value), and by over 0.1 eV in 4 of 32, and the other direction's by 0.02 eV on average (1% of the mean value), and by over 0.1 eV in 3 of 32. In tests, mostly of metals' grain boundaries, a new search in a cell of about twice the area changed the easiest direction's value by 0.15 eV on average (8% of the mean value), and by over 0.1 eV in 7 of 12, and the other direction's by 0.13 eV on average (6% of the mean value), and by over 0.1 eV in 3 of 11. One ordered boundary or interface at 0 K isn't a real one, which is more disordered and has many routes.", "lab_check": "This sort missed its lab check, of activation energies in metals. Differences between guests in one metal were off by 0.41 eV, or 148% of their measured size. Differences between metals' self-diffusion were off by 0.50 eV, or 54% of their measured size. Most guests' measurements are of the triple product, which includes segregation, and were compared with the route's top over the guest in the perfect crystal. The median of three of our higher-energy boundaries stood for a polycrystal. Each was taken in its easiest direction, though a real polycrystal needs the harder ones too.", "clean_boundary": {"method": "r²SCAN", "crystal": "bcc", "sigma": 9, "disorientation_deg": 38.94, "energy_J_m2": 2.258, "excess_volume_A": 0.25, "work_of_separation_J_m2": 4.32, "roomiest_hole_radius_A": 2.11, "roomiest_hole_radius_in_the_bulk_A": 1.76, "repeat_in_coincidence_cells": 1, "found_by": "A search of 2,427 trials on interatomic potentials, ranked by the learned PET-MAD, varied the grains' slide, the boundary's number of atoms and its repeat, at the crystal's composition. r²SCAN relaxed the lowest candidates, and this is the lowest of those that ended soundly, or the simplest that ties with it. Another form lies within 3% of its energy."}, "doubts": ["Some of these results are doubtful; see the notes after them."], "in_the_perfect_crystal": [{"defect": "Si on a site", "searched": {"PET-MAD": {"starts": 5, "forms": 1}, "r²SCAN": {"forms": 1}}, "forms": [{"form": "A", "Si": {"neighbours_A": {"Mo": [2.73, 2.74, 2.74, 2.74, 2.74, 2.74, 2.74, 2.74, 3.11, 3.11, 3.11, 3.11, 3.11, 3.11]}, "next_atom_beyond_those_A": 4.46, "Voronoi_volume_A3": 15.6, "from_the_nearest_Mo_site_A": 0.0, "Bader_charge_e": -0.56}, "over_the_lowest_form_eV": {"r²SCAN": 0.0}}], "lowest_form_over_the_lowest_state_of_Si_here_eV": {"r²SCAN": 0.0, "PBEsol": 0.0, "RPBE": 0.0}}, {"defect": "Si in place of Mo, with one Mo vacancy", "searched": {"PET-MAD": {"starts": 25, "forms": 6, "paths": 15}, "r²SCAN": {"forms": 2, "paths": 2}}, "forms": [{"form": "A", "Si": {"neighbours_A": {"Mo": [2.7, 2.7, 2.7, 2.76, 2.76, 2.76, 2.83, 3.02, 3.02, 3.02, 3.18, 3.18, 3.18]}, "next_atom_beyond_those_A": 4.35, "Voronoi_volume_A3": 17.2, "from_the_nearest_Mo_site_A": 0.11, "Bader_charge_e": -0.55}, "emptiest_Mo_site_before_it_was_emptied": {"neighbours_A": {"Mo": [2.73, 2.73, 2.73, 2.73, 2.73, 2.73, 2.73, 2.73, 3.15, 3.15, 3.15, 3.15, 3.15, 3.15]}, "next_atom_beyond_those_A": 4.46, "Voronoi_volume_A3": 15.6}, "nearest_atom_to_that_site_now_A": 2.62, "Si_to_that_A": 2.62, "over_the_lowest_form_eV": {"r²SCAN": 0.0}}, {"form": "B", "Si": {"neighbours_A": {"Mo": [2.72, 2.72, 2.72, 2.72, 2.74, 2.74, 2.74, 2.74, 3.1, 3.1, 3.1, 3.1, 3.13]}, "next_atom_beyond_those_A": 4.42, "Voronoi_volume_A3": 15.8, "from_the_nearest_Mo_site_A": 0.01, "Bader_charge_e": -0.62}, "emptiest_Mo_site_before_it_was_emptied": {"neighbours_A": {"Mo": [2.73, 2.73, 2.73, 2.73, 2.73, 2.73, 2.73, 2.73, 3.15, 3.15, 3.15, 3.15, 3.15, 3.15]}, "next_atom_beyond_those_A": 4.46, "Voronoi_volume_A3": 15.6}, "nearest_atom_to_that_site_now_A": 2.71, "Si_to_that_A": 3.14, "over_the_lowest_form_eV": {"r²SCAN": 0.19}}], "lowest_form_over_the_lowest_state_of_Si_here_eV": {"r²SCAN": 2.87, "PBEsol": 2.83, "RPBE": 2.6}, "main_hops": [{"hop": 1, "between_forms": ["A", "A"], "atoms_that_move_A": [["Si", 2.51]], "Si_at_the_top": {"neighbours_A": {"Mo": [2.61, 2.61, 2.61, 2.61, 2.61, 2.61]}, "next_atom_beyond_those_A": 3.41, "Voronoi_volume_A3": 18.9, "Bader_charge_e": -0.37}, "top_over_its_two_ends_eV": {"r²SCAN": [0.58, 0.58]}, "top_over_the_lowest_form_eV": {"r²SCAN": 0.58}}, {"hop": 2, "between_forms": ["A", "B"], "atoms_that_move_A": [["Mo", 2.66]], "Mo_at_the_top": {"neighbours_A": {"Mo": [2.62, 2.62, 2.69, 2.72, 2.72], "Si": [2.66]}, "next_atom_beyond_those_A": 3.2, "Voronoi_volume_A3": 19.2, "Bader_charge_e": 0.17}, "top_over_its_two_ends_eV": {"r²SCAN": [1.37, 1.17]}, "top_over_the_lowest_form_eV": {"r²SCAN": 1.37}}], "lowest_route_in_any_direction": {"hops_in_a_repeat": 5, "repeat_A": 2.74, "highest_hop": 2, "migration_barrier_eV": {"r²SCAN": 1.37, "PBEsol": 1.24, "RPBE": 1.19}}}, {"defect": "Si as an interstitial, or on a site beside an interstitial Mo atom", "not_calculated": "The learned potential put this defect's forms, and any routes that it found, over 1 eV above another's."}], "at_the_boundary": [{"defect": "Si on a site", "searched": {"PET-MAD": {"starts": 33, "forms": 19}, "r²SCAN": {"forms": 1}}, "forms": [{"form": "A", "Si": {"height_A": 0.52, "neighbours_A": {"Mo": [2.4, 2.45, 2.52, 2.64, 2.71, 2.71, 2.83, 2.83, 2.84, 2.84, 3.07]}, "next_atom_beyond_those_A": 4.08, "Voronoi_volume_A3": 14.2, "from_the_nearest_Mo_site_A": 0.1, "Bader_charge_e": -0.59}, "over_the_lowest_form_eV": {"r²SCAN": 0.0}}], "lowest_form_over_the_lowest_state_of_Si_here_eV": {"r²SCAN": 0.0, "PBEsol": 0.0, "RPBE": 0.0}}, {"defect": "Si in place of Mo, with one Mo vacancy", "searched": {"PET-MAD": {"starts": 292, "forms": 289, "paths": 438}, "r²SCAN": {"forms": 26, "paths": 15, "further_tops_looked_at": 23}}, "forms": [{"form": "A", "Si": {"height_A": 0.53, "neighbours_A": {"Mo": [2.39, 2.44, 2.51, 2.66, 2.69, 2.7, 2.81, 2.81, 2.83, 2.84, 3.11]}, "next_atom_beyond_those_A": 4.04, "Voronoi_volume_A3": 14.0, "from_the_nearest_Mo_site_A": 0.09, "Bader_charge_e": -0.58}, "emptiest_Mo_site_before_it_was_emptied": {"height_A": 0.53, "neighbours_A": {"Mo": [2.41, 2.46, 2.58, 2.69, 2.69, 2.8, 2.93, 2.93, 2.93, 2.93, 3.06]}, "next_atom_beyond_those_A": 4.08, "Voronoi_volume_A3": 14.9}, "nearest_atom_to_that_site_now_A": 1.98, "Si_to_that_A": 4.48, "over_the_lowest_form_eV": {"r²SCAN": 0.0}}, {"form": "B", "Si": {"height_A": 1.86, "neighbours_A": {"Mo": [2.52, 2.54, 2.58, 2.64, 2.68, 2.69, 2.72, 2.72, 2.91, 3.02]}, "next_atom_beyond_those_A": 3.36, "Voronoi_volume_A3": 14.9, "from_the_nearest_Mo_site_A": 1.35, "Bader_charge_e": -0.58}, "emptiest_Mo_site_before_it_was_emptied": {"height_A": 2.21, "neighbours_A": {"Mo": [2.59, 2.68, 2.68, 2.72, 2.72, 2.72, 2.73, 2.82, 3.14, 3.16, 3.16, 3.24]}, "next_atom_beyond_those_A": 4.01, "Voronoi_volume_A3": 16.0}, "nearest_atom_to_that_site_now_A": 1.37, "Si_to_that_A": 1.37, "host_atoms_well_off_their_sites": 3, "over_the_lowest_form_eV": {"r²SCAN": 0.4}}, {"form": "C", "Si": {"height_A": 2.41, "neighbours_A": {"Mo": [2.58, 2.59, 2.59, 2.63, 2.63, 2.69, 2.69, 2.98, 2.98, 2.99, 3.11]}, "next_atom_beyond_those_A": 3.67, "Voronoi_volume_A3": 15.3, "from_the_nearest_Mo_site_A": 0.22, "Bader_charge_e": -0.64}, "emptiest_Mo_site_before_it_was_emptied": {"height_A": 0.53, "neighbours_A": {"Mo": [2.41, 2.46, 2.58, 2.69, 2.69, 2.8, 2.93, 2.93, 2.93, 2.93, 3.06]}, "next_atom_beyond_those_A": 4.08, "Voronoi_volume_A3": 14.9}, "nearest_atom_to_that_site_now_A": 1.91, "Si_to_that_A": 5.58, "over_the_lowest_form_eV": {"r²SCAN": 1.23}}, {"form": "D", "Si": {"height_A": 0.62, "neighbours_A": {"Mo": [2.6, 2.66, 2.71, 2.72, 2.73, 2.81, 2.89, 2.93, 2.97, 3.07, 3.15]}, "next_atom_beyond_those_A": 3.36, "Voronoi_volume_A3": 16.5, "from_the_nearest_Mo_site_A": 0.22, "Bader_charge_e": -0.67}, "emptiest_Mo_site_before_it_was_emptied": {"height_A": 0.53, "neighbours_A": {"Mo": [2.41, 2.46, 2.58, 2.69, 2.69, 2.8, 2.93, 2.93, 2.93, 2.93, 3.06]}, "next_atom_beyond_those_A": 4.08, "Voronoi_volume_A3": 14.9}, "nearest_atom_to_that_site_now_A": 1.97, "Si_to_that_A": 2.55, "over_the_lowest_form_eV": {"r²SCAN": 1.43}}, {"form": "E", "Si": {"height_A": 2.3, "neighbours_A": {"Mo": [2.54, 2.56, 2.6, 2.68, 2.72, 2.73, 2.79, 2.84, 3.11, 3.13]}, "next_atom_beyond_those_A": 3.35, "Voronoi_volume_A3": 15.9, "from_the_nearest_Mo_site_A": 0.29, "Bader_charge_e": -0.61}, "emptiest_Mo_site_before_it_was_emptied": {"height_A": 1.8, "neighbours_A": {"Mo": [2.41, 2.61, 2.68, 2.68, 2.72, 2.84, 2.84, 3.04, 3.08, 3.08]}, "next_atom_beyond_those_A": 3.26, "Voronoi_volume_A3": 16.2}, "nearest_atom_to_that_site_now_A": 1.63, "Si_to_that_A": 2.51, "host_atoms_well_off_their_sites": 1, "over_the_lowest_form_eV": {"r²SCAN": 2.04}}, {"form": "F", "Si": {"height_A": 2.32, "neighbours_A": {"Mo": [2.6, 2.6, 2.61, 2.61, 2.62, 2.72, 2.86, 2.95, 3.07, 3.07]}, "next_atom_beyond_those_A": 3.75, "Voronoi_volume_A3": 17.1, "from_the_nearest_Mo_site_A": 0.11, "Bader_charge_e": -0.66}, "emptiest_Mo_site_before_it_was_emptied": {"height_A": 0.79, "neighbours_A": {"Mo": [2.58, 2.59, 2.6, 2.69, 2.69, 2.8, 3.01, 3.01, 3.01, 3.07, 3.07, 3.26]}, "next_atom_beyond_those_A": 4.17, "Voronoi_volume_A3": 16.2}, "nearest_atom_to_that_site_now_A": 2.36, "Si_to_that_A": 2.62, "over_the_lowest_form_eV": {"r²SCAN": 2.41}}], "lowest_form_over_the_lowest_state_of_Si_here_eV": {"r²SCAN": 0.48, "PBEsol": 0.52, "RPBE": 0.47}, "main_hops": [{"hop": 1, "between_forms": ["one that isn't listed", "one that isn't listed"], "atoms_that_move_A": [["Mo", 1.32], ["Mo", 1.31]], "Mo_at_the_top": {"height_A": 1.87, "neighbours_A": {"Mo": [2.54, 2.6, 2.71, 2.8, 2.89, 2.91, 3.0, 3.19], "Si": [2.67]}, "next_atom_beyond_those_A": 3.49, "Voronoi_volume_A3": 17.8, "Bader_charge_e": 0.05}, "top_over_the_lowest_form_eV": {"r²SCAN": 1.98}}, {"hop": 2, "between_forms": ["A", "D"], "atoms_that_move_A": [["Si", 2.62], ["Mo", 2.51]], "Si_at_the_top": {"height_A": 0.41, "neighbours_A": {"Mo": [2.49, 2.53, 2.57, 2.62, 2.63, 2.76, 2.83]}, "next_atom_beyond_those_A": 3.22, "Voronoi_volume_A3": 16.5, "Bader_charge_e": -0.54}, "top_over_its_two_ends_eV": {"r²SCAN": [2.0, 0.57]}, "top_over_the_lowest_form_eV": {"r²SCAN": 2.0}}, {"hop": 3, "between_forms": ["B", "E"], "atoms_that_move_A": [["Mo", 2.43], ["Mo", 2.02], ["Mo", 1.68], ["Si", 1.29], ["Mo", 1.16], ["Mo", 1.05]], "Si_at_the_top": {"height_A": 2.23, "neighbours_A": {"Mo": [2.59, 2.59, 2.69, 2.69, 2.73, 2.77, 2.82, 2.9, 3.08, 3.18]}, "next_atom_beyond_those_A": 3.31, "Voronoi_volume_A3": 16.7, "Bader_charge_e": -0.59}, "top_over_its_two_ends_eV": {"r²SCAN": [2.4, 0.76]}, "top_over_the_lowest_form_eV": {"r²SCAN": 2.8}}, {"hop": 4, "between_forms": ["C", "F"], "atoms_that_move_A": [["Mo", 2.96]], "Mo_at_the_top": {"height_A": 0.24, "neighbours_A": {"Mo": [2.36, 2.48, 2.57, 2.58, 2.89]}, "next_atom_beyond_those_A": 3.26, "Voronoi_volume_A3": 18.8, "Bader_charge_e": 0.0}, "top_over_its_two_ends_eV": {"r²SCAN": [1.92, 0.74]}, "top_over_the_lowest_form_eV": {"r²SCAN": 3.15}}], "lowest_route_along_[1-10]": {"hops_in_a_repeat": 12, "repeat_A": {"[1-10]": 4.46, "[11-4]": 0.0}, "highest_hop": 2, "migration_barrier_eV": {"r²SCAN": 2.0, "PBEsol": 1.84, "RPBE": 1.79}}, "lowest_route_along_[11-4]": {"hops_in_a_repeat": 23, "repeat_A": {"[1-10]": 2.23, "[11-4]": 6.68}, "highest_hop": 4, "migration_barrier_eV": {"r²SCAN": 3.15, "PBEsol": 3.0, "RPBE": 2.84}}}, {"defect": "Si as an interstitial, or on a site beside an interstitial Mo atom", "searched": {"PET-MAD": {"starts": 220, "forms": 120, "paths": 2093}, "r²SCAN": {"forms": 37, "paths": 25, "further_tops_looked_at": 38}}, "forms": [{"form": "A", "Si": {"height_A": 0.75, "neighbours_A": {"Mo": [2.33, 2.4, 2.46, 2.67, 2.67, 2.7, 2.77, 2.77, 2.8, 2.81]}, "next_atom_beyond_those_A": 3.13, "Voronoi_volume_A3": 13.5, "from_the_nearest_Mo_site_A": 1.79, "Bader_charge_e": -0.47}, "over_the_lowest_form_eV": {"r²SCAN": 0.0}}, {"form": "B", "Si": {"height_A": 0.54, "neighbours_A": {"Mo": [2.42, 2.48, 2.51, 2.66, 2.69, 2.7, 2.82, 2.84, 2.88, 2.88, 3.14]}, "next_atom_beyond_those_A": 4.11, "Voronoi_volume_A3": 14.3, "from_the_nearest_Mo_site_A": 0.12, "Bader_charge_e": -0.64}, "Mo_atom_farthest_off_a_site": {"height_A": 0.7, "neighbours_A": {"Mo": [2.32, 2.43, 2.51, 2.69, 2.71, 2.87, 2.88, 2.88, 2.89, 2.91]}, "next_atom_beyond_those_A": 3.09, "Voronoi_volume_A3": 14.4, "from_the_nearest_Mo_site_A": 1.7}, "Si_to_that_A": 4.63, "host_atoms_well_off_their_sites": 1, "over_the_lowest_form_eV": {"r²SCAN": 0.53}}, {"form": "C", "Si": {"height_A": 2.44, "neighbours_A": {"Mo": [2.57, 2.58, 2.65, 2.68, 2.71, 2.76, 2.76, 2.79, 2.79, 2.93, 3.01, 3.03]}, "next_atom_beyond_those_A": 3.66, "Voronoi_volume_A3": 14.9, "from_the_nearest_Mo_site_A": 0.28, "Bader_charge_e": -0.58}, "Mo_atom_farthest_off_a_site": {"height_A": 1.6, "neighbours_A": {"Mo": [2.47, 2.55, 2.67, 2.73, 2.75, 2.79, 2.93, 3.1], "Si": [2.58]}, "next_atom_beyond_those_A": 3.23, "Voronoi_volume_A3": 16.0, "from_the_nearest_Mo_site_A": 1.4}, "Si_to_that_A": 2.58, "host_atoms_well_off_their_sites": 5, "over_the_lowest_form_eV": {"r²SCAN": 1.04}}, {"form": "D", "Si": {"height_A": 3.16, "neighbours_A": {"Mo": [2.42, 2.47, 2.48, 2.56, 2.76, 2.76, 2.8, 2.81, 2.86, 2.86, 3.04]}, "next_atom_beyond_those_A": 3.51, "Voronoi_volume_A3": 14.1, "from_the_nearest_Mo_site_A": 0.58, "Bader_charge_e": -0.48}, "Mo_atom_farthest_off_a_site": {"height_A": 0.36, "neighbours_A": {"Mo": [2.36, 2.57, 2.67, 2.67, 2.74, 2.94, 2.94, 2.97, 3.07, 3.08]}, "next_atom_beyond_those_A": 3.17, "Voronoi_volume_A3": 16.0, "from_the_nearest_Mo_site_A": 1.33}, "Si_to_that_A": 4.48, "host_atoms_well_off_their_sites": 4, "over_the_lowest_form_eV": {"r²SCAN": 1.36}}, {"form": "E", "Si": {"height_A": 0.85, "neighbours_A": {"Mo": [2.38, 2.39, 2.49, 2.61, 2.66, 2.71, 2.73, 2.76, 2.8]}, "next_atom_beyond_those_A": 3.2, "Voronoi_volume_A3": 14.2, "from_the_nearest_Mo_site_A": 1.91, "Bader_charge_e": -0.57}, "host_atoms_well_off_their_sites": 1, "over_the_lowest_form_eV": {"r²SCAN": 1.41}}], "lowest_form_over_the_lowest_state_of_Si_here_eV": {"r²SCAN": 0.22, "PBEsol": 0.24, "RPBE": 0.23}, "main_hops": [{"hop": 1, "between_forms": ["C", "D"], "atoms_that_move_A": [["Si", 2.43], ["Mo", 2.09], ["Mo", 1.82], ["Mo", 1.36]], "Si_at_the_top": {"height_A": 2.71, "neighbours_A": {"Mo": [2.38, 2.41, 2.57, 2.59, 2.59, 2.72, 2.72, 2.83, 2.94]}, "next_atom_beyond_those_A": 3.15, "Voronoi_volume_A3": 14.4, "Bader_charge_e": -0.49}, "top_over_its_two_ends_eV": {"r²SCAN": [0.87, 0.55]}, "top_over_the_lowest_form_eV": {"r²SCAN": 1.91}}, {"hop": 2, "between_forms": ["E", "B"], "atoms_that_move_A": [["Si", 2.9], ["Mo", 1.9]], "Si_at_the_top": {"height_A": 0.03, "neighbours_A": {"Mo": [2.3, 2.41, 2.42, 2.48]}, "next_atom_beyond_those_A": 2.83, "Voronoi_volume_A3": 16.9, "Bader_charge_e": -0.27}, "top_over_its_two_ends_eV": {"r²SCAN": [1.79, 2.67]}, "top_over_the_lowest_form_eV": {"r²SCAN": 3.2}}], "lowest_route_along_[1-10]": {"hops_in_a_repeat": 4, "repeat_A": {"[1-10]": 4.46, "[11-4]": 0.0}, "highest_hop": 1, "migration_barrier_eV": {"r²SCAN": 1.91, "PBEsol": 1.78, "RPBE": 1.65}}, "lowest_route_along_[11-4]": {"hops_in_a_repeat": 10, "repeat_A": {"[1-10]": 2.23, "[11-4]": 6.68}, "highest_hop": 2, "migration_barrier_eV": {"r²SCAN": 3.2, "PBEsol": 3.1, "RPBE": 2.9}}}], "result": {"in the perfect crystal": {"carried_in_r²SCAN_by": "Si in place of Mo, with one Mo vacancy", "activation_energy_eV": {"r²SCAN": 4.24, "PBEsol": 4.07, "RPBE": 3.79}}, "along [1-10]": {"carried_in_r²SCAN_by": "Si as an interstitial, or on a site beside an interstitial Mo atom", "activation_energy_eV": {"r²SCAN": 2.13, "PBEsol": 2.03, "RPBE": 1.88}}, "along [11-4]": {"carried_in_r²SCAN_by": "Si as an interstitial, or on a site beside an interstitial Mo atom", "activation_energy_eV": {"r²SCAN": 3.43, "PBEsol": 3.35, "RPBE": 3.12}}, "segregation_energy_eV_negative_if_bound": {"r²SCAN": -1.44, "PBEsol": -1.24, "RPBE": -1.29}, "easiest_top_over_the_lowest_state_in_the_perfect_crystal_eV": {"r²SCAN": 0.7, "PBEsol": 0.79, "RPBE": 0.59}, "easiest_direction_less_the_perfect_crystal_eV": {"r²SCAN": -2.11, "PBEsol": -2.05, "RPBE": -1.91}, "agreement": "The methods agree on the sign. In r²SCAN, PBEsol and RPBE the activation energy is lower along the boundary. They span 0.20 eV, or 9% of the largest.", "with_the_segregation_energy_counted": {"about": "That difference plus the segregation energy is the change in the activation energy of the flux of Si, while it's dilute and in equilibrium with the perfect crystal. A strongly bound one soon fills its sites, and then gains less.", "easiest_direction_less_the_perfect_crystal_eV": {"r²SCAN": -3.54, "PBEsol": -3.28, "RPBE": -3.2}, "agreement": "The methods agree on the sign. In r²SCAN, PBEsol and RPBE that flux has a lower activation energy along the boundary. They span 0.34 eV, or 10% of the largest."}, "log10_rates": {"about": "The common logarithm of (kT/h) exp(−E/kT), per second, with that activation energy as E. The prefactor is assumed, and entropies and correlation are left out, so it may be off by a few powers of ten.", "at_100_C": {"easiest direction": {"r²SCAN": -15.9, "PBEsol": -14.5, "RPBE": -12.5, "spread": 3.4}, "perfect crystal": {"r²SCAN": -44.4, "PBEsol": -42.1, "RPBE": -38.3, "spread": 6.1}}, "at_400_C": {"easiest direction": {"r²SCAN": -2.8, "PBEsol": -2.1, "RPBE": -0.9, "spread": 1.9}, "perfect crystal": {"r²SCAN": -18.6, "PBEsol": -17.3, "RPBE": -15.2, "spread": 3.4}}}}, "structures": {"of": "Si as an interstitial, or on a site beside an interstitial Mo atom, at the boundary, relaxed in r²SCAN", "cell_A": [[6.6838, 6.6838, 0.0], [-6.6838, 6.6838, 0.0], [0.0, 0.0, 25.7116]], "boundary_at_z_A": 12.86, "symbols": "Mo Mo Mo Mo Mo Mo Mo Mo Mo Mo Mo Mo Mo Mo Mo Mo Mo Mo Mo Mo Mo Mo Mo Mo Mo Mo Mo Mo Mo Mo Mo Mo Mo Mo Mo Mo Mo Mo Mo Mo Mo Mo Mo Mo Mo Mo Mo Mo Mo Mo Mo Mo Mo Mo Mo Mo Mo Mo Mo Mo Mo Mo Mo Mo Mo Mo Mo Mo Mo Mo Mo Mo Mo Mo Mo Mo Mo Mo Mo Mo Mo Mo Mo Mo Mo Mo Mo Mo Mo Mo Mo Mo Mo Mo Mo Mo Mo Mo Mo Mo Mo Mo Mo Mo Mo Mo Mo Mo Mo Mo Mo Mo Mo Mo Mo Mo Mo Mo Mo Mo Mo Mo Mo Mo Mo Mo Mo Mo Mo Mo Mo Mo Mo Mo Mo Mo Mo Mo Mo Mo Mo Mo Mo Mo Si", "lowest_form_A": [[-0.0, 12.56, 0.52], [2.23, 11.04, 0.55], [-0.0, 9.53, 0.97], [2.23, 8.12, 1.78], [-0.0, 11.94, 23.91], [-0.0, 6.87, 24.62], [2.23, 8.35, 24.92], [2.23, 5.87, 0.52], [4.46, 4.36, 0.55], [2.23, 2.85, 0.97], [4.46, 1.44, 1.78], [2.23, 5.26, 23.91], [2.23, 0.19, 24.62], [4.46, 1.66, 24.92], [4.46, 12.56, 0.52], [6.68, 11.04, 0.55], [4.46, 9.53, 0.97], [6.68, 8.12, 1.78], [4.46, 11.94, 23.91], [4.46, 6.87, 24.62], [6.68, 8.35, 24.92], [2.23, 13.28, 2.26], [0.0, 11.71, 2.82], [2.23, 10.27, 3.24], [0.0, 8.78, 3.79], [2.23, 7.31, 4.35], [2.23, 12.48, 4.85], [0.01, 10.99, 5.36], [2.24, 9.5, 5.9], [0.01, 8.01, 6.41], [0.0, 13.21, 6.95], [2.22, 11.72, 7.48], [0.01, 10.22, 7.97], [2.23, 8.75, 8.51], [0.02, 7.23, 9.04], [0.0, 12.46, 9.57], [2.21, 10.97, 10.16], [0.0, 9.46, 10.57], [2.22, 8.07, 11.04], [2.21, 13.09, 11.82], [2.25, 7.51, 13.38], [0.04, 9.06, 13.42], [2.24, 10.56, 13.87], [0.05, 12.0, 14.7], [-0.01, 6.82, 15.16], [2.22, 8.37, 15.7], [0.03, 9.81, 16.18], [2.24, 11.29, 16.69], [0.01, 12.77, 17.27], [-0.0, 7.58, 17.76], [2.24, 9.06, 18.28], [0.02, 10.55, 18.82], [2.23, 12.02, 19.32], [2.22, 6.84, 19.86], [0.0, 8.31, 20.38], [2.23, 9.8, 20.9], [0.0, 11.28, 21.41], [2.23, 12.77, 21.96], [2.23, 7.56, 22.46], [0.0, 9.04, 23.02], [2.23, 10.52, 23.51], [4.46, 6.6, 2.26], [2.23, 5.03, 2.82], [4.46, 3.58, 3.24], [2.22, 2.1, 3.79], [4.46, 0.62, 4.35], [4.46, 5.81, 4.84], [2.22, 4.31, 5.36], [4.46, 2.82, 5.88], [2.22, 1.33, 6.41], [2.23, 6.53, 6.94], [4.46, 5.05, 7.42], [2.22, 3.54, 7.97], [4.46, 2.05, 8.43], [2.21, 0.55, 9.04], [2.22, 5.78, 9.57], [4.46, 4.32, 9.9], [2.22, 2.77, 10.57], [4.46, 1.22, 10.9], [4.46, 6.48, 11.74], [2.3, 4.95, 12.08], [4.46, 0.98, 13.37], [2.19, 2.37, 13.42], [4.46, 3.97, 14.36], [2.18, 5.32, 14.7], [2.24, 0.13, 15.16], [4.46, 1.67, 15.75], [2.2, 3.12, 16.18], [4.46, 4.63, 16.8], [2.22, 6.09, 17.27], [2.23, 0.89, 17.76], [4.46, 2.38, 18.3], [2.21, 3.86, 18.82], [4.46, 5.35, 19.34], [4.46, 0.15, 19.86], [2.22, 1.63, 20.38], [4.46, 3.12, 20.9], [2.23, 4.59, 21.41], [4.46, 6.09, 21.96], [4.46, 0.88, 22.46], [2.23, 2.36, 23.03], [4.46, 3.83, 23.51], [6.68, 13.28, 2.26], [4.46, 11.72, 2.83], [6.68, 10.27, 3.24], [4.46, 8.78, 3.78], [6.68, 7.31, 4.35], [6.68, 12.48, 4.85], [4.46, 11.0, 5.37], [6.68, 9.5, 5.9], [4.46, 8.03, 6.42], [4.46, 13.19, 6.94], [6.69, 11.72, 7.48], [4.46, 10.22, 8.0], [6.68, 8.75, 8.51], [4.46, 7.26, 9.05], [4.46, 12.41, 9.55], [6.7, 10.97, 10.16], [4.45, 9.48, 10.61], [6.69, 8.07, 11.04], [6.7, 13.09, 11.82], [4.46, 11.66, 12.08], [6.67, 7.51, 13.38], [4.46, 9.03, 13.43], [6.67, 10.56, 13.87], [4.46, 12.01, 14.62], [4.46, 6.83, 15.18], [6.69, 8.37, 15.7], [4.46, 9.82, 16.12], [6.66, 11.29, 16.69], [4.46, 12.75, 17.24], [4.46, 7.6, 17.77], [6.67, 9.06, 18.28], [4.46, 10.56, 18.8], [6.68, 12.02, 19.33], [6.68, 6.84, 19.86], [4.46, 8.31, 20.39], [6.68, 9.8, 20.89], [4.45, 11.28, 21.4], [6.68, 12.77, 21.95], [6.68, 7.56, 22.46], [4.46, 9.04, 23.03], [6.68, 10.52, 23.51], [-0.08, 11.64, 12.08], [-2.23, 10.05, 12.1]], "top_of_the_easiest_route_A": [[0.0, 12.56, 0.52], [2.23, 11.04, 0.55], [0.0, 9.53, 0.97], [2.23, 8.12, 1.78], [0.0, 11.94, 23.91], [0.0, 6.87, 24.62], [2.23, 8.35, 24.92], [2.23, 5.87, 0.52], [4.46, 4.36, 0.55], [2.23, 2.85, 0.97], [4.46, 1.44, 1.78], [2.23, 5.26, 23.91], [2.23, 0.19, 24.62], [4.46, 1.66, 24.92], [4.46, 12.56, 0.52], [6.68, 11.04, 0.55], [4.46, 9.53, 0.97], [6.68, 8.12, 1.78], [4.46, 11.94, 23.91], [4.46, 6.87, 24.62], [6.68, 8.35, 24.92], [2.23, 13.3, 2.26], [0.0, 11.73, 2.83], [2.23, 10.28, 3.24], [0.0, 8.8, 3.79], [2.24, 7.33, 4.34], [2.24, 12.51, 4.85], [0.01, 11.02, 5.36], [2.24, 9.54, 5.89], [0.01, 8.05, 6.41], [0.01, 13.25, 6.93], [2.24, 11.76, 7.45], [0.01, 10.28, 7.98], [2.24, 8.78, 8.51], [0.01, 7.3, 9.03], [0.01, 12.48, 9.54], [2.25, 11.01, 10.05], [0.0, 9.53, 10.64], [2.23, 8.07, 11.05], [2.25, 13.24, 11.57], [0.04, 11.74, 12.09], [2.22, 7.27, 13.43], [-0.03, 8.88, 13.34], [2.26, 10.22, 12.72], [0.0, 11.52, 14.71], [0.0, 6.78, 15.18], [2.17, 8.31, 15.71], [-0.05, 9.65, 16.26], [2.21, 11.33, 16.62], [-0.04, 12.74, 17.2], [-0.02, 7.53, 17.8], [2.19, 9.02, 18.29], [-0.01, 10.53, 18.79], [2.22, 11.99, 19.32], [2.24, 6.8, 19.84], [-0.0, 8.28, 20.4], [2.21, 9.78, 20.88], [-0.01, 11.26, 21.39], [2.22, 12.75, 21.96], [2.23, 7.55, 22.46], [-0.0, 9.03, 23.04], [2.22, 10.51, 23.5], [4.46, 6.61, 2.26], [2.23, 5.05, 2.83], [4.46, 3.6, 3.23], [2.24, 2.12, 3.79], [4.46, 0.65, 4.34], [4.46, 5.83, 4.85], [2.24, 4.33, 5.36], [4.47, 2.85, 5.89], [2.24, 1.37, 6.41], [2.24, 6.56, 6.94], [4.46, 5.08, 7.46], [2.25, 3.59, 7.98], [4.48, 2.11, 8.51], [2.24, 0.62, 9.02], [2.25, 5.81, 9.55], [4.48, 4.33, 10.1], [2.26, 2.84, 10.62], [4.48, 1.41, 11.08], [4.5, 6.56, 11.65], [2.27, 5.02, 12.08], [4.47, 0.68, 13.46], [2.28, 2.16, 13.36], [4.44, 3.68, 12.92], [2.02, 5.01, 14.69], [2.49, -1.0, 14.05], [4.38, 1.6, 15.78], [2.27, 3.08, 16.3], [4.43, 4.56, 16.61], [2.22, 6.06, 17.23], [2.22, 0.86, 17.91], [4.46, 2.34, 18.32], [2.23, 3.84, 18.86], [4.44, 5.32, 19.3], [4.45, 0.11, 19.87], [2.22, 1.6, 20.42], [4.46, 3.1, 20.9], [2.22, 4.57, 21.41], [4.45, 6.07, 21.95], [4.45, 0.86, 22.46], [2.22, 2.35, 23.03], [4.46, 3.83, 23.5], [6.68, 13.29, 2.26], [4.46, 11.73, 2.83], [6.69, 10.28, 3.23], [4.46, 8.8, 3.79], [6.69, 7.33, 4.34], [6.7, 12.51, 4.85], [4.47, 11.02, 5.36], [6.7, 9.54, 5.89], [4.47, 8.05, 6.42], [4.47, 13.25, 6.93], [6.7, 11.76, 7.46], [4.47, 10.27, 7.97], [6.71, 8.79, 8.51], [4.49, 7.29, 9.03], [4.49, 12.49, 9.52], [6.72, 11.01, 10.05], [4.48, 9.51, 10.59], [6.71, 8.07, 11.11], [6.7, 13.2, 11.71], [4.51, 11.71, 12.0], [6.72, 7.2, 13.6], [4.44, 8.83, 13.25], [6.71, 10.21, 12.71], [5.0, 11.52, 14.58], [4.39, 6.64, 15.06], [6.57, 9.12, 15.24], [4.29, 9.71, 16.22], [6.67, 11.28, 16.85], [4.42, 12.72, 17.2], [4.47, 7.52, 17.69], [6.65, 9.03, 18.28], [4.42, 10.51, 18.81], [6.67, 12.01, 19.35], [6.66, 6.8, 19.84], [4.44, 8.28, 20.36], [6.67, 9.77, 20.88], [4.44, 11.25, 21.41], [6.68, 12.75, 21.96], [6.67, 7.54, 22.45], [4.45, 9.02, 23.02], [6.68, 10.51, 23.51], [1.71, 0.66, 15.56]]}, "notes_on_the_results": {"doubts": ["For Si in place of Mo, with one Mo vacancy, at the boundary: at its highest point along [1-10] the two sides have sheared by 0.4 Å, which one defect couldn't do to a wide boundary, so that barrier may depend on the cell's width.", "For Si as an interstitial, or on a site beside an interstitial Mo atom, at the boundary: its highest hop along [1-10] moves 4 atoms at once, by 7.7 Å in all, in a cell only 9.5 Å wide, so its barrier may depend on that width."]}, "run_times": ["search for forms and paths on the learned potential PET-MAD, 37 runs (127 to 145 atoms): 2 to 3,195 s each on 8 vCPUs (AMD EPYC, Intel Xeon).", "search for forms and paths on the learned potential PET-MAD, 2 runs (143 to 145 atoms): 4,766 to 4,797 s each on 16 vCPUs (AMD EPYC).", "force constants on the learned potential PET-MAD, from which DFT's optimiser starts, 34 runs (143 to 145 atoms): 36 to 394 s each on 8 vCPUs (AMD EPYC, Intel Xeon).", "r²SCAN relaxations of forms, paths and saddles in the DFT code, 43 runs (143 to 145 atoms): 12 to 234 s each on one H100.", "r²SCAN single point, with a search for lower electronic states, in the DFT code, 23 runs (127 to 145 atoms): 33 to 53 s each on one H100.", "PBEsol stresses of the perfect crystal, for its lattice, in the DFT code (1 atoms): 5 s on 16 vCPUs (AMD EPYC).", "PBEsol single point, with a search for lower electronic states, in the DFT code, 11 runs (127 to 145 atoms): 20 to 32 s each on one H100.", "RPBE stresses of the perfect crystal, for its lattice, in the DFT code (1 atoms): 4 s on 16 vCPUs (AMD EPYC).", "RPBE single point, with a search for lower electronic states, in the DFT code, 11 runs (127 to 145 atoms): 15 to 37 s each on one H100.", "r²SCAN single point, with a search for lower electronic states, in the DFT code (144 atoms): 36 s on one H200.", "PBEsol single point, with a search for lower electronic states, in the DFT code (144 atoms): 20 s on one H200.", "RPBE single point, with a search for lower electronic states, in the DFT code (144 atoms): 20 s on one H200.", "r²SCAN relaxations of forms, paths and saddles in the DFT code, 5 runs (127 to 128 atoms): 366 to 999 s each on 8 vCPUs (AMD EPYC, Intel Xeon).", "r²SCAN single point, with a search for lower electronic states, in the DFT code (128 atoms): 265 s on 16 vCPUs (AMD EPYC).", "PBEsol single point, with a search for lower electronic states, in the DFT code (128 atoms): 143 s on 16 vCPUs (AMD EPYC).", "RPBE single point, with a search for lower electronic states, in the DFT code (128 atoms): 108 s on 16 vCPUs (AMD EPYC)."]}